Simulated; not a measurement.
{"formula": "Hf2OsH2", "space_group": "I4/mmm", "property": "plasma frequency and Fermi velocity", "method": {"name": "r²SCAN", "program": "The DFT code and BoltzTraP2 26.3.1", "known_error": "In our tests on 28 metals, its plasma frequencies missed the measured ones by 13% in the median and were mostly too high, most of all in the magnets Fe and FeSn, at 1.7 and 2.6 times the measured."}, "notes": ["BoltzTraP2 interpolated the bands from 712 irreducible k-points. The sums over the Fermi surface are at 300 K, without spin–orbit coupling. The plasma frequency is Drude's, unscreened. All electrons are taken to have one mean free path λ, which isn't calculated. Correlations that make electrons heavier are left out."], "structure": {"cell": {"a": 3.178, "c": 12.065}, "sites": [["Hf", "4e", 0, 0, 0.3618], ["Os", "2a", 0, 0, 0], ["H", "4d", 0, 0.5, 0.25]], "relaxed_in": "r²SCAN", "starting_structure": "a calculated one from the Alexandria database"}, "values": {"plasma_frequency_eV": 2.68, "rms_fermi_velocity_1e5_m_per_s": 5.31, "resistivity_times_mean_free_path_1e-16_ohm_m2": 37.1, "lowest_plasma_frequency_eV": 2.66, "highest_plasma_frequency_eV": 2.74, "resistivity_times_mean_free_path_along_best_axis_1e-16_ohm_m2": 35.3, "resistivity_times_mean_free_path_along_worst_axis_1e-16_ohm_m2": 38.1}, "ground_state": {"method": "r²SCAN", "program": "dft", "energy_above_hull_meV_per_atom": 0, "magnetic_order": "none"}, "notes_on_the_results": {"notes": ["The plasma frequency is 2.66 eV in the ab plane and 2.74 along c, with a root mean square of 2.68. On their own k-mesh, these sums have 0.12 states per eV and atom at the Fermi level.", "The resistivity times λ is 38.1 × 10⁻¹⁶ Ω m² in the ab plane and 35.3 along c, with a harmonic mean of 37.1."]}, "run_times": {"this_property": ["r²SCAN single point with band energies, 5 runs (5 atoms, 800 k-points): from 10 s (bands at 108 k-points) to 22 s (bands at 712 k-points) on 4 vCPUs (Intel Xeon), summing to 77 s.", "BoltzTraP2, band interpolation and Boltzmann transport, 3 runs (5 atoms, 2 bands): from 5 s (108 irreducible k-points) to 6 s (712 irreducible k-points) on 4 vCPUs (AMD EPYC), summing to 16 s.", "Together these used 6.2 vCPU-minutes."]}}